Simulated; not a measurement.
{"step": "CH3CHC(O)CHC* → CH3CC(O)CHC* + H*", "face": "Ru(0001)", "about": "Part of a network of reactions for the thermal atomic layer deposition of Ru on itself. The slab was cut from the crystal at rev-vdW-DF2's lattice (a = 2.711, c = 4.276 Å), and is 6.4 Å thick, with its lowest 50% of atoms held. In rev-vdW-DF2's tests of this slab with Cl, CO and an adatom, a finer k-mesh than the energies' moved an energy of adsorption by up to 0.01 eV (0.5%), a wider cell (where the site was the same) by 0.01 eV (0.6%), and more held layers by 0.07 eV (3.3%), where the percentages are of those energies' mean size.", "method": "Plane-wave PAW DFT in our DFT code. rev-vdW-DF2 made the structures and vibrations, from starts that learned potentials proposed, and r²SCAN+rVV10, optB88-vdW and RPBE are single points on those structures. optB88-vdW is close kin to rev-vdW-DF2, so their agreement shows little, and RPBE has no dispersion, so it binds large fragments too weakly. A star marks what is adsorbed. Each fragment is alone in its cell on a clean face, where a film that grows is crowded and rough. Energies are electronic, with no zero-point energy unless they say so. The slab is Ru64, with its lowest 32 atoms held, in a cell of 1.02 nm² by 22.5 Å, with a dipole correction. Its k-mesh is 2×2 shifted for structures and 3×3 shifted for energies, which are extrapolated from a Gaussian smearing of 0.2 eV. Each energy had a search for lower electronic states. rev-vdW-DF2's also tested for a magnet, and the other methods have spin only where it found one. Wavenumbers are with the slab held still, so by the reduced mass the stretch of a bond to one of its atoms is too low, by up to about half where that atom is much the lighter. Reactants and products are each at their lowest found, and apart, from runs that aren't among those timed here. Atoms count as bonded within 1.22 times the sum of their covalent radii plus 0.1 Å, and hollows of different stacking aren't told apart.", "search": "The learned potential PET-MAD began 18 scans and 40 guesses with the bonds half made, and refined the lowest, which it also tried at 24 other places. Another learned potential climbed from 32 copies of the lowest tops. DFT tried 2 of the lowest paths, and a lower one may exist. Moves between sites and conformers are taken to be faster than the step. One calculator jumped between all these structures, which is the likely cause of any warning on its trajectory's energy.", "known_errors": ["Against 15 barriers of small molecules on Ru, Rh, Ir and NiAl, derived from measurements (three are those of functionals that match molecular beams, one of them RPBE), the mean absolute error was 0.41 eV (46% of the mean size) in rev-vdW-DF2, 0.50 (55%) in r²SCAN+rVV10, 0.35 (39%) in optB88-vdW and 0.16 (18%) in RPBE. On average rev-vdW-DF2 put the 7 from the gas 0.56 eV (77%) too low, the 5 splittings on the surface 0.29 eV (31%) too low and the 3 recombinations 0.28 eV (22%) too high. In rev-vdW-DF2, 29 differences between them of over 0.2 eV (0.87 on average) were 58% off, and 86% had the right sign. So rev-vdW-DF2 missed our pass mark (0.2 eV and 25%, with differences under 50% off and 85% right in sign). RPBE met it. Trends between faces are barely tested. No measured case had a halogen, a precursor or a large ligand, or was on Mo or a silicide.", "A random 162 steps were searched again on PET-MAD alone, about three times as hard and from another seed. In rev-vdW-DF2 its top was over 0.1 eV lower (about 14% of a typical barrier) in 24, and that much higher in 11. Only 10 of the lower ones were converged saddles that lead to the products, and those were at most 0.5 eV lower.", "As a test of the program alone, VASP made r²SCAN+rVV10 single points on the same structures for 1099 steps of smaller fragments without spin. Its barriers differed from our DFT code's by a mean 0.004 eV (0.6% of their mean size), and by at most 0.03."], "outcome": "The top is a saddle that was converged on DFT's forces, with a negative curvature along its mode. DFT relaxations from its two sides gave the structures before and after it. Those could stop at 0.05 eV/Å, so either may be a shelf and no true minimum.", "top_above_the_reactants_eV": {"rev-vdW-DF2": 0.75, "r²SCAN+rVV10": 0.78, "optB88-vdW": 0.86, "RPBE": 0.79, "range": "0.11 eV, 14% of their mean size (0.11 eV without RPBE)"}, "reaction_energy_eV": {"rev-vdW-DF2": 0.2, "r²SCAN+rVV10": 0.23, "optB88-vdW": 0.3, "RPBE": 0.08, "range": "0.22 eV, 109% of their mean size (0.10 eV without RPBE)", "signs": "agree"}, "rates": {"about": "By transition-state theory, at kT/h over the highest in free energy of the top and the two sides, with no tunnelling, diffusion or count of equivalent paths. Where two fragments meet, a constant is per site, and is to be multiplied by both coverages. The adsorbate's atoms vibrate harmonically on a rigid slab, with imaginary modes and those under 50 cm⁻¹ raised to that, which understates the entropy of what is loosely bound.", "°C": [200, 300, 400], "forward": {"rev-vdW-DF2_zero_point_change_to_the_top_eV": -0.17, "rev-vdW-DF2_prefactor_over_the_top_at_300_°C_per_s": "1.3e+13", "log10_rate_constant_per_s": {"rev-vdW-DF2": [6.8, 8.0, 8.8], "r²SCAN+rVV10": [6.4, 7.7, 8.6], "optB88-vdW": [5.7, 7.0, 8.0], "RPBE": [6.4, 7.7, 8.6], "range": [1.1, 1.0, 0.8], "range_without_RPBE": [1.1, 1.0, 0.8]}}, "backward": {"rev-vdW-DF2_zero_point_change_to_the_top_eV": -0.01, "rev-vdW-DF2_prefactor_over_the_top_at_300_°C_per_s": "5.4e+12", "log10_rate_constant_per_s": {"rev-vdW-DF2": [6.8, 7.9, 8.7], "r²SCAN+rVV10": [6.8, 7.9, 8.7], "optB88-vdW": [6.8, 7.9, 8.6], "RPBE": [5.2, 6.5, 7.5], "range": [1.6, 1.4, 1.2], "range_without_RPBE": [0.0, 0.0, 0.1]}}}, "in_rev-vdW-DF2": {"apart": {"CH3CHC(O)CHC*": "C to 3 Ru; C to 1 Ru (×3); O to 1 Ru", "CH3CC(O)CHC*": "C to 3 Ru (×2); C to 1 Ru (×2); H to 1 Ru", "H*": "H to 3 Ru"}, "along_the_path": {"before": {"eV_against_the_top_on_the_structures_mesh": -0.48, "parting_C6–H7_Å": 1.15, "bonded": "C to 3 Ru; C to 1 Ru (×2); O to 1 Ru; C to 2 Ru"}, "top": {"eV_against_the_top_on_the_structures_mesh": 0.0, "parting_C6–H7_Å": 1.68, "bonded": "C to 3 Ru; C to 1 Ru (×2); O to 1 Ru; C to 2 Ru; H to 1 Ru"}, "after": {"eV_against_the_top_on_the_structures_mesh": -0.46, "parting_C6–H7_Å": 2.94, "bonded": "C to 3 Ru; C to 1 Ru (×2); O to 1 Ru; C to 2 Ru; H to 3 Ru"}}, "at_the_top": {"bonds_to_the_slab_Å": {"C1–Ru(s)": [1.97, 2.05, 2.11], "C2–Ru(s)": [2.28], "C4–Ru(s)": [2.31], "O5–Ru(s)": [2.13], "C6–Ru(s)": [2.09, 2.18], "H7–Ru(s)": [1.66]}, "own_bonds_Å": {"C1–C2": 1.42, "C2–C4": 1.5, "C4–O5": 1.29, "C4–C6": 1.5, "C6–C8": 1.51}, "bader_charge_e": -1.12, "bader_charges_e": {"C1": -0.5, "C2": -0.1, "C4": 0.67, "O5": -1.05, "C6": -0.24, "C8": 0.03}, "work_function_eV": {"clean": 5.3, "with_it": 4.85}, "d_band_centre_of_the_bonded_atoms_when_clean_eV": -1.46, "largest_move_of_a_slab_atom_Å": 0.13, "wavenumbers_cm-1": "784i 120 168 191 217 233 284 324 384 406 453 475 483 553 601 669 737 776 978 1017 1024 1120 1148 1289 1327 1344 1389 1418 1845 2878 2944 2978 3046", "structure_Å": "C1 0.00 0.00 1.28; C2 -0.51 -1.02 2.13; H3 -1.26 -0.91 2.92; C4 0.35 -2.24 2.04; O5 -0.14 -3.43 2.16; C6 1.80 -1.99 1.76; H7 2.40 -3.56 1.73; C8 2.63 -1.40 2.89; H9 3.64 -1.12 2.55; H10 2.14 -0.49 3.27; H11 2.74 -2.12 3.71; Ru(s) -1.46 -0.90 0.06; Ru(s) -0.08 1.57 0.10; Ru(s) 1.38 -0.87 0.04; Ru(s) -0.14 -3.29 0.04; Ru(s) 2.62 -3.18 0.13"}}, "run_times": ["a search for a fragment's poses with the learned potential PET-MAD (75 atoms): 368 s on 16 vCPUs (AMD EPYC).", "a search for a step's saddles with the learned potential PET-MAD (75 atoms): 572 s on 16 vCPUs (AMD EPYC).", "rev-vdW-DF2 search for a saddle and its ends in our DFT code, with the learned potential PET-MAD choosing the steps (75 atoms): 399 s on 16 vCPUs (AMD EPYC).", "rev-vdW-DF2 relaxation of a slab in our DFT code (64 atoms): 29 s on 16 vCPUs (AMD EPYC).", "rev-vdW-DF2 single point on a slab in our DFT code, with a search for lower electronic states, 3 runs (64 to 75 atoms): 16 to 310 s each on 16 vCPUs (AMD EPYC).", "r²SCAN+rVV10 single point on a slab in our DFT code, with a search for lower electronic states, 2 runs (64 to 75 atoms): 130 to 162 s each on 16 vCPUs (AMD EPYC).", "optB88-vdW single point on a slab in our DFT code, with a search for lower electronic states, 2 runs (64 to 75 atoms): 32 to 66 s each on 16 vCPUs (AMD EPYC).", "RPBE single point on a slab in our DFT code, with a search for lower electronic states, 2 runs (64 to 75 atoms): 24 to 44 s each on 16 vCPUs (AMD EPYC).", "searches for saddles and their ends with a learned potential, and not DFT (75 atoms): 14 s on one shared H100.", "rev-vdW-DF2 force constants of an adsorbate by finite differences in our DFT code, 2 runs (75 atoms): 371 to 519 s each on 16 vCPUs (AMD EPYC)."]}